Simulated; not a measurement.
{"formula": "YSF", "space_group": "P4/nmm", "property": "point defect", "of": {"defect": "S on F's site"}, "method": {"name": "r²SCAN supercell at one k-point, searched from several starting structures in PBEsol, corrected for its size, and set against HSE06's band edges", "program": "VASP 6.6.1, with our DFT code for the band edges and the permittivity, and pydefect 0.10.1 for the correction", "known_error": "This sort of defect wasn't checked systematically, but donors' levels deeper than 0.1 eV were 0.4 eV from measured ones on average, and anion vacancies' 0.6 eV; formation energies were 0.5 eV off for Schottky and Frenkel pairs, nearly all in halides, and a like calculation of neutral oxygen vacancies was 0.8 eV off."}, "notes": ["Charges from +1 to −1 were calculated, in a supercell of 48 atoms whose images lie 10.2 Å apart. There, at one mean-value k-point, away from Γ, VASP relaxed nine defect structures with PBEsol, and then, with r²SCAN, the best at each charge that the defect held. A relaxation stops, often at its first step in the second functional, once it is predicted to gain under 4 meV more in the first or 8 meV in the second, and that gain is counted. One that runs out of steps may have up to 50 meV left. The size correction (after Kumagai and Oba) uses a static permittivity of 14.4 to 16.1 by axis.", "F₂ is taken as no richer than at 1000 K and 1 bar, and all else is at 0 K.", "Only the nearest neighbours are listed, so longer bonds may be left out.", "The remaining notes are on the crystal's structure and ground state.", "The gap in r²SCAN is typically 20 to 30% too narrow, by our tests."], "caution": "Some of these results are doubtful; see the notes after them.", "values": {"host_band_gap_eV": 2.28, "stable_charges": [1, -1], "further_charges_may_be_stable": true, "transition_levels": [{"charges": "+1/-1", "above_valence_band_eV": 0.97, "below_conduction_band_eV": 1.31}], "formation_energy_with_fermi_level_at_valence_band_top_eV": {"+1": 1.0, "-1": 2.94}, "formation_energy_with_fermi_level_in_mid_gap_eV": 1.8, "growth_for_these_energies": {"favours_the_defect": "most", "chemical_potentials_from_elements_at_0_K_eV": {"S": 0.0, "F": -4.03}, "in_equilibrium_with": ["elemental S", "solid Y₂S₃ (structure by analogy)"]}, "opposite_growth": {"chemical_potentials_from_elements_at_0_K_eV": {"S": -2.96, "F": -5.43}, "in_equilibrium_with": ["solid YF₃ from the Materials Project", "solid Y₅S₆ from Alexandria"], "adds_to_formation_energy_eV": 1.55}}, "structure": {"origin_choice": 2, "cell": {"a": 3.777, "c": 6.822}, "sites": [["Y", "2c", 0.25, 0.25, 0.227], ["S", "2c", 0.25, 0.25, 0.6457], ["F", "2a", 0.75, 0.25, 0]], "relaxed_in": "r²SCAN", "starting_structure": "a calculated one from the Materials Project"}, "ground_state": {"method": "r²SCAN", "program": "our DFT code", "energy_above_hull_meV_per_atom": 0, "magnetic_order": "none"}, "notes_on_the_results": {"notes": ["Aligned by the mean electrostatic potential, HSE06's valence-band top lies 0.38 eV below r²SCAN's, and its conduction-band bottom 0.12 eV above r²SCAN's, whose gap is 1.78 eV with the supercell's settings. Unless it is said below, a deep level stays put while those edges move, so its depth changes by that edge's shift.", "The level (+1/−1) takes more than one electron at once, but there the charge 0 lies 0.07 eV higher with its hole self-trapped (and its self-interaction taken out), so near that a negative U isn't shown.", "At a charge of −1, it has 4 Y at 2.57 Å, 4 F at 2.84 Å and 1 S at 3.14 Å, where F had 4 Y at 2.44 Å, 4 F at 2.67 Å and 1 S at 3.07 Å. At a charge of +1, it has 1 S at 2.11 Å, 3 Y at 2.62 Å and 2 F at 2.66 Å, where F had 4 Y at 2.44 Å and 4 F at 2.67 Å (of which 1 Y is now 3.20 Å away and 2 F are now 3.08 Å away), and lies 0.6 Å off the site.", "The following capture's numbers are only for information, and aren't settled, since one of its two states is never stable. At a charge of 0 the defect can capture an electron from the conduction-band bottom, which frees 1.38 eV. The atoms then move, by 2.7 amu^½ Å in mass-weighted distance, and give 0.84 eV to phonons, so the emission peaks at 0.53 eV. Of that relaxation, 0.28 eV is the correction for the cell's size, mostly for the ions' polarisation beyond it. The motion and its forces are only those within the cell. By the forces that set off that motion, the phonons' mean energy is 34 meV, and so the Huang–Rhys factor is 25. That makes the band 0.40 eV wide at half its height in the cold, and 0.52 eV at 300 K. The two states' parabolas cross 0.08 eV up, which is the classical barrier to capture without light. Any error in HSE06's gap passes into these energies. This capture is at the level (0/−1), 0.91 eV above the valence-band top and 1.38 eV below the conduction-band bottom. That isn't among the levels above, since the state at a charge of 0 misses being stable by 0.07 eV where it comes nearest. In that state the hole traps itself. It is shared by two S, which close from 3.14 to 2.78 Å and hold 28% and 27% of its orbital.", "With the Fermi level at the valence-band top, the formation energy is 2.04 eV at a charge of 0. By these runs that charge is never stable.", "The remaining notes are on the crystal's structure and ground state.", "Only estimates put some other structures of this formula higher, so one may still be lower. They rest partly on a stored DFT result in our DFT code's r²SCAN, and partly on a structure that a learned potential relaxed, and DFT didn't."]}, "run_times": {"this_property": ["Our DFT code, r²SCAN single point (6 atoms, 100 k-points): 4 s on 4 vCPUs (AMD EPYC).", "Our DFT code, HSE06 single point (6 atoms, 108 k-points): 10 s on 16 vCPUs (AMD EPYC).", "Our DFT code, r²SCAN single point with band energies (6 atoms, 216 k-points, bands at 4 k-points): 6 s on 4 vCPUs (AMD EPYC).", "Our DFT code, r²SCAN DFPT Γ-point phonons, permittivity and Born charges with their ground state (6 atoms, 150 k-points, further k-points of its own for the field's response): 30 s on 4 vCPUs (AMD EPYC).", "pydefect, finite-size charge corrections, 14 runs: 2 to 4 s each on 4 vCPUs (AMD EPYC), summing to 36 s.", "Its runs, timed or not, include those on the perfect crystal, and any on an element, but not those behind its hull of competing phases."]}}